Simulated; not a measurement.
{"formula": "K2MnSnTe4", "space_group": "I-42m", "property": "electric field gradients and quadrupole couplings", "method": {"name": "r²SCAN+rVV10", "program": "dft", "known_error": "In our tests on 74 crystals, none a known magnet or with a U, 83 quadrupole couplings lay typically 10% from the measured ones, but small ones can be far off, and in four salts with nearly degenerate d orbitals Fe's Mössbauer splittings were mostly 1.6 to 3 times too large."}, "notes": ["The gradients are for atoms at rest. Vzz is the tensor's principal value of largest size. A coupling is the size of eQVzz/h, for the isotope's tabulated quadrupole moment Q (Stone, IAEA, INDC(NDS)-0833, 2021).", "Spin–orbit coupling is left out, which can move the gradients at and beside Sn and Te. In our tests it moved some heavy elements' by next to nothing, and Bi's in Bi₂Se₃ by over half.", "The gradients are those of the magnetic state, whose order, uneven filling of the orbitals or slight distortion can give a site a gradient or an asymmetry that the structure's symmetry forbids. Where it makes a site's atoms differ, the largest is given. An NQR line leaves out the hyperfine field of that order, which would split it.", "The remaining notes are on the crystal's structure and ground state.", "Without a U, the gap in r²SCAN+rVV10 of a compound with moments on an open d shell can be several times too narrow.", "With spin–orbit coupling a gap in r²SCAN+rVV10 is usually too narrow, so it needn't be nearer the real one than the gap without.", "r²SCAN+rVV10 can choose the wrong magnetic order, or give one to a crystal that really has none."], "structure": {"cell": {"a": 8.593, "c": 7.195}, "sites": [["K", "4c", 0, 0.5, 0], ["Mn", "2a", 0, 0, 0], ["Sn", "2b", 0, 0, 0.5], ["Te", "8i", 0.1743, 0.1743, 0.2512]], "relaxed_in": "r²SCAN+rVV10", "starting_structure": "a calculated one, made by putting other elements into a structure from the Materials Project or the Crystallography Open Database and relaxing it with the learned potential PET-OMat"}, "values": {"sites": {"K": {"Vzz_1e21_V_per_m2": 1.56, "asymmetry": 0.08, "isotope": "39K", "quadrupole_coupling_size_MHz": 2.27, "highest_NQR_line_MHz": 1.14}, "Mn": {"Vzz_1e21_V_per_m2": -1.15, "asymmetry": 0.0, "Vzz_axis": "along c", "isotope": "55Mn", "quadrupole_coupling_size_MHz": 9.17, "highest_NQR_line_MHz": 2.75}, "Sn": {"Vzz_1e21_V_per_m2": -1.15, "asymmetry": 0.0}, "Te": {"Vzz_1e21_V_per_m2": 48.8, "asymmetry": 0.35}}}, "ground_state": {"method": "r²SCAN+rVV10", "program": "dft", "energy_above_hull_meV_per_atom": 0, "magnetic_order": "antiferromagnetic"}, "notes_on_the_results": {"notes": ["By Löwdin's projections, Mn's d orbitals hold 5.35 electrons, and dxy + dx²−y² − (dxz + dyz)/2 − dz² is −0.02, with z along the axis of Vzz. These counts move charge from anions to cations, so they compare only between sites with like neighbours, and to about 0.03 electron. A positive imbalance makes Vzz more positive, but uneven p orbitals, which aren't counted, often outweigh it."]}, "run_times": {"this_property": ["r²SCAN+rVV10 single point with electric field gradients (16 atoms, 108 k-points, spin-polarised): 71 s on 16 vCPUs (Intel Xeon).", "r²SCAN+rVV10 single point (16 atoms, 108 k-points, spin-polarised): 48 s on 16 vCPUs (AMD EPYC).", "Together these used 32 vCPU-minutes."]}}